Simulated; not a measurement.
{"series": "V on B's site in different crystals", "what_changes": "the host, in order of its band gap", "about": "These values are gathered from the members' own records, and the series may have further members that aren't given here. A pair of members is compared in the methods that have both. The methods disagree on it if two put it in opposite orders, each by more than any stated margin, and it's otherwise too close to tell if one is within that margin. Signs are counted likewise. A percentage is null where the mean size is within the margin. Agreement between methods doesn't show that they're right.", "quantities": [{"quantity": "the donor level, at which it stops being positive, in eV below the conduction-band bottom", "methods_and_checks": ["Each member is one guest atom in a supercell at one k-point, corrected for the cell's size, and usually by a larger cell in r²SCAN, which in narrow gaps has four. With VASP its structures were searched for in PBEsol and relaxed in r²SCAN, with rVV10 where that is named. The hybrids HSE06 and DD-RSH-CAM, in our DFT code, start mainly from those and from each other's, and r²SCAN's levels are set against HSE06's band edges, so the three aren't independent. Spin–orbit coupling is left out. Where an element has several sites, members may be on different ones. A value that isn't settled is left out, and the members' own records have further doubts. On 104 measured levels r²SCAN was 14% of the gap off on average, which passed our mark. It missed on 3d metals on a site and in Ge. On 105 measured levels HSE06 was 13% of the gap off on average, which passed our mark. It missed on 3d metals on a site, on interstitials and in Ge. On 98 measured levels DD-RSH-CAM was 16% of the gap off on average, which passed our mark. It missed on 3d metals on a site, on interstitials, in Ge, on single acceptors, on interstitial hydrogen and on 3d metals. The tests of the method as it's run here weren't blind: the calculation, and our rules for which values count, were refined after results on those cases had been seen, though nothing was fitted to them. In earlier blind tests against measurement, all three passed our mark on hydrogen and missed it on single donors, and r²SCAN passed it on 3d metals and missed it on single acceptors. A level in the gap is never negative, so the tally of signs says nothing here."], "members": [{"member": "BAs (F-43m)", "note": "None was found in HSE06 and DD-RSH-CAM. None is counted, though there may be one, in r²SCAN. It was also given starting structures that our other runs suggested, which other members may have lacked."}, {"member": "BP (F-43m)", "note": "None was found in HSE06 and DD-RSH-CAM. It was also given starting structures that our other runs suggested, which other members may have lacked.", "r²SCAN": 1.88}, {"member": "Al7BN8 (Cm)", "r²SCAN": 2.85, "HSE06": 3.17, "DD-RSH-CAM": 3.98}, {"member": "BN (P6_3/mmc)", "r²SCAN+rVV10": 3.28, "HSE06": 3.49, "DD-RSH-CAM": 4.51}, {"member": "BN (F-43m)", "r²SCAN": 3.54, "HSE06": 3.88, "DD-RSH-CAM": 4.48}], "agreement": {"margin": 0.05, "all methods": {"on_each_member's_sign": {"agree": 3, "disagree": 0}, "on_each_pair's_order": {"agree": 2, "disagree": 0, "too_close_to_tell": 1}}, "HSE06 against r²SCAN": {"on_each_member's_sign": {"agree": 2, "disagree": 0}, "on_each_pair's_order": {"agree": 1, "disagree": 0}, "mean_difference": 0.33, "mean_absolute_difference_as_percent_of_the_mean_size": 10.3, "mean_absolute_difference_in_changes_between_members_as_percent_of_their_mean_size": 2.9}, "DD-RSH-CAM against r²SCAN": {"on_each_member's_sign": {"agree": 2, "disagree": 0}, "on_each_pair's_order": {"agree": 1, "disagree": 0}, "mean_difference": 1.04, "mean_absolute_difference_as_percent_of_the_mean_size": 32.4, "mean_absolute_difference_in_changes_between_members_as_percent_of_their_mean_size": 27.5}}}, {"quantity": "the acceptor level, at which it turns negative, in eV above the valence-band top", "methods_and_checks": ["Each member is one guest atom in a supercell at one k-point, corrected for the cell's size, and usually by a larger cell in r²SCAN, which in narrow gaps has four. With VASP its structures were searched for in PBEsol and relaxed in r²SCAN, with rVV10 where that is named. The hybrids HSE06 and DD-RSH-CAM, in our DFT code, start mainly from those and from each other's, and r²SCAN's levels are set against HSE06's band edges, so the three aren't independent. Spin–orbit coupling is left out. Where an element has several sites, members may be on different ones. A value that isn't settled is left out, and the members' own records have further doubts. On 104 measured levels r²SCAN was 14% of the gap off on average, which passed our mark. It missed on 3d metals on a site and in Ge. On 105 measured levels HSE06 was 13% of the gap off on average, which passed our mark. It missed on 3d metals on a site, on interstitials and in Ge. On 98 measured levels DD-RSH-CAM was 16% of the gap off on average, which passed our mark. It missed on 3d metals on a site, on interstitials, in Ge, on single acceptors, on interstitial hydrogen and on 3d metals. The tests of the method as it's run here weren't blind: the calculation, and our rules for which values count, were refined after results on those cases had been seen, though nothing was fitted to them. In earlier blind tests against measurement, all three passed our mark on hydrogen and missed it on single donors, and r²SCAN passed it on 3d metals and missed it on single acceptors. A level in the gap is never negative, so the tally of signs says nothing here."], "members": [{"member": "BAs (F-43m)", "note": "It was also given starting structures that our other runs suggested, which other members may have lacked.", "r²SCAN": 1.56, "HSE06": 1.53, "DD-RSH-CAM": 1.47}, {"member": "BP (F-43m)", "note": "None was found in each method. It was also given starting structures that our other runs suggested, which other members may have lacked."}, {"member": "Al7BN8 (Cm)", "r²SCAN": 4.18, "HSE06": 4.0, "DD-RSH-CAM": 4.5}, {"member": "BN (P6_3/mmc)", "r²SCAN+rVV10": 4.49, "HSE06": 4.59, "DD-RSH-CAM": 5.39}, {"member": "BN (F-43m)", "r²SCAN": 5.6, "HSE06": 5.45, "DD-RSH-CAM": 5.96}], "agreement": {"margin": 0.05, "all methods": {"on_each_member's_sign": {"agree": 4, "disagree": 0}, "on_each_pair's_order": {"agree": 6, "disagree": 0}}, "DD-RSH-CAM against HSE06": {"on_each_member's_sign": {"agree": 4, "disagree": 0}, "on_each_pair's_order": {"agree": 6, "disagree": 0}, "mean_difference": 0.437, "mean_absolute_difference_as_percent_of_the_mean_size": 12.0, "mean_absolute_difference_in_changes_between_members_as_percent_of_their_mean_size": 21.0}, "r²SCAN against HSE06": {"on_each_member's_sign": {"agree": 3, "disagree": 0}, "on_each_pair's_order": {"agree": 3, "disagree": 0}, "mean_difference": 0.12, "mean_absolute_difference_as_percent_of_the_mean_size": 3.3, "mean_absolute_difference_in_changes_between_members_as_percent_of_their_mean_size": 3.8}}}, {"quantity": "formation energy from the elements at 0 K, with the Fermi level in mid-gap, in eV", "methods_and_checks": ["The guest comes from its element at 0 K, and any atom that it replaces returns to its own, so no compound limits their chemical potentials. The Fermi level is in the middle of HSE06's gap, and each method has its own lowest charge there. The elements have r²SCAN's structures and magnetic orders in each method, but for weak moments and moves worth under 0.05 eV, and any change that r²SCAN found in a larger supercell is added in each. Unless it's noted otherwise, the r²SCAN and rev-vdW-DF2 values are VASP's, shifted by our DFT code's difference from it on single points in r²SCAN. The HSE06 value comes from the same code and supercells as its levels, with no dispersion forces. The rev-vdW-DF2 value comes from single points in VASP on r²SCAN's structures and spins, at each charge within 0.5 eV of the lowest in r²SCAN. HSE06's and rev-vdW-DF2's formation energies haven't been checked against measurements."], "members": [{"member": "BAs (F-43m)", "note": "HSE06's value rests on elemental V, and a hybrid is poorly suited to a metal with partly filled d bands. It was also given starting structures that our other runs suggested, which other members may have lacked.", "r²SCAN": 2.48, "HSE06": 2.05, "rev-vdW-DF2": 3.0}, {"member": "BP (F-43m)", "note": "HSE06's value rests on elemental V, and a hybrid is poorly suited to a metal with partly filled d bands. It was also given starting structures that our other runs suggested, which other members may have lacked.", "r²SCAN": 3.35, "HSE06": 2.91, "rev-vdW-DF2": 3.72}, {"member": "Al7BN8 (Cm)", "note": "HSE06's value rests on elemental V, and a hybrid is poorly suited to a metal with partly filled d bands.", "r²SCAN": -1.02, "HSE06": -1.71, "rev-vdW-DF2": -0.06}, {"member": "BN (P6_3/mmc)", "note": "HSE06's value rests on elemental V, and a hybrid is poorly suited to a metal with partly filled d bands.", "r²SCAN+rVV10": 3.99, "HSE06": 3.46, "rev-vdW-DF2": 4.41}, {"member": "BN (F-43m)", "note": "HSE06's value rests on elemental V, and a hybrid is poorly suited to a metal with partly filled d bands. The shift of VASP's values is 0.28 eV downwards.", "r²SCAN": 5.76, "HSE06": 5.09, "rev-vdW-DF2": 6.36}], "agreement": {"margin": 0.1, "all methods": {"on_each_member's_sign": {"agree": 4, "disagree": 0, "too_close_to_tell": 1}, "on_each_pair's_order": {"agree": 10, "disagree": 0}}, "rev-vdW-DF2 against HSE06": {"on_each_member's_sign": {"agree": 4, "disagree": 0, "too_close_to_tell": 1}, "on_each_pair's_order": {"agree": 10, "disagree": 0}, "mean_difference": 1.13, "mean_absolute_difference_as_percent_of_the_mean_size": 37.0, "mean_absolute_difference_in_changes_between_members_as_percent_of_their_mean_size": 13.3}, "r²SCAN against HSE06": {"on_each_member's_sign": {"agree": 4, "disagree": 0}, "on_each_pair's_order": {"agree": 6, "disagree": 0}, "mean_difference": 0.557, "mean_absolute_difference_as_percent_of_the_mean_size": 19.0, "mean_absolute_difference_in_changes_between_members_as_percent_of_their_mean_size": 4.8}}}]}